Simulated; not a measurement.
{"series": "added I, on bare 4H-SiC(11-20)", "what_changes": "the coverage", "about": "These values are gathered from the members' own records, and the series may have further members that aren't given here. A pair of members is compared in the methods that have both. The methods disagree on it if two put it in opposite orders, each by more than any stated margin, and it's otherwise too close to tell if one is within that margin. Signs are counted likewise. A percentage is null where the mean size is within the margin. Agreement between methods doesn't show that they're right.", "quantities": [{"quantity": "the mean energy of 1/2 I₂(g) → I(surface), in eV", "methods_and_checks": ["r²SCAN+rVV10, on the lowest structures that a search on learned potentials and DFT's relaxations found. A mean or a change counts from the starting surface. RPBE, rev-vdW-DF2 and HSE06 are single points on the r²SCAN+rVV10 structures and lattice, and of those only rev-vdW-DF2 has dispersion. The cell keeps the untreated lattice, so a modified layer can be strained. Energies have no zero-point, thermal or spin–orbit terms, and none is a barrier. Against measurements, r²SCAN+rVV10 overbound atoms on metals by a mean 12% of their bonds (28% for halogens), where RPBE erred by 5%, and its shifts of levels were off by 38%. Both missed our marks. No binding energy was checked on a semiconductor."], "members": [{"member": "1.9 per nm², or 1 for each (1×1) cell of the unreconstructed face", "note": "The added atoms lie on the surface, and break none of its back bonds.", "r²SCAN+rVV10": -1.58, "RPBE": -0.97, "rev-vdW-DF2": -1.5, "HSE06": -1.29}, {"member": "3.7 per nm², or 2 for each (1×1) cell of the unreconstructed face", "note": "The added atoms lie on the surface, and break none of its back bonds.", "r²SCAN+rVV10": -1.57, "RPBE": -0.94, "rev-vdW-DF2": -1.49, "HSE06": -1.27}, {"member": "7.5 per nm², or 4 for each (1×1) cell of the unreconstructed face", "note": "The added atoms lie on the surface, and break none of its back bonds.", "r²SCAN+rVV10": -1.18, "RPBE": -0.51, "rev-vdW-DF2": -1.12, "HSE06": -0.85}, {"member": "11.2 per nm², or 6 for each (1×1) cell of the unreconstructed face", "note": "Back bonds broken in the cell: 14. Added atoms that lie beneath a neighbour: 0. Atoms other than H, N, O, S and halogens that lie over 1.2 Å from the starting places that they best match: 4 C (up to 4.1 Å; 1 lifted by over 1.5 Å, and at most 1.6) and 3 Si (up to 5.8 Å; 2 lifted by over 1.5 Å, and at most 3.6). New bonds among the surface's own atoms: 4 C–Si and 4 C–C.", "r²SCAN+rVV10": -0.75, "RPBE": -0.2, "rev-vdW-DF2": -0.71, "HSE06": -0.45}], "agreement": {"margin": 0.03, "all methods": {"on_each_member's_sign": {"agree": 4, "disagree": 0}, "on_each_pair's_order": {"agree": 5, "disagree": 0, "too_close_to_tell": 1}}, "RPBE against r²SCAN+rVV10": {"on_each_member's_sign": {"agree": 4, "disagree": 0}, "on_each_pair's_order": {"agree": 5, "disagree": 0, "too_close_to_tell": 1}, "mean_difference": 0.615, "mean_absolute_difference_as_percent_of_the_mean_size": 48.4, "mean_absolute_difference_in_changes_between_members_as_percent_of_their_mean_size": 13.2}, "rev-vdW-DF2 against r²SCAN+rVV10": {"on_each_member's_sign": {"agree": 4, "disagree": 0}, "on_each_pair's_order": {"agree": 5, "disagree": 0, "too_close_to_tell": 1}, "mean_difference": 0.065, "mean_absolute_difference_as_percent_of_the_mean_size": 5.1, "mean_absolute_difference_in_changes_between_members_as_percent_of_their_mean_size": 4.9}, "HSE06 against r²SCAN+rVV10": {"on_each_member's_sign": {"agree": 4, "disagree": 0}, "on_each_pair's_order": {"agree": 5, "disagree": 0, "too_close_to_tell": 1}, "mean_difference": 0.305, "mean_absolute_difference_as_percent_of_the_mean_size": 24.0, "mean_absolute_difference_in_changes_between_members_as_percent_of_their_mean_size": 4.2}}}, {"quantity": "the rise of the vacuum level over the slab's inside, in eV", "methods_and_checks": [{"for": ["1.9 per nm², or 1 for each (1×1) cell of the unreconstructed face", "3.7 per nm², or 2 for each (1×1) cell of the unreconstructed face", "7.5 per nm², or 4 for each (1×1) cell of the unreconstructed face"], "about": "r²SCAN+rVV10, on the lowest structures that a search on learned potentials and DFT's relaxations found. A mean or a change counts from the starting surface. RPBE, rev-vdW-DF2 and HSE06 are single points on the r²SCAN+rVV10 structures and lattice, and of those only rev-vdW-DF2 has dispersion. The cell keeps the untreated lattice, so a modified layer can be strained. Energies have no zero-point, thermal or spin–orbit terms, and none is a barrier. Against measurements, r²SCAN+rVV10 overbound atoms on metals by a mean 12% of their bonds (28% for halogens), where RPBE erred by 5%, and its shifts of levels were off by 38%. Both missed our marks. No binding energy was checked on a semiconductor."}, {"for": ["11.2 per nm², or 6 for each (1×1) cell of the unreconstructed face"], "about": "r²SCAN+rVV10, on the lowest structures that a search on learned potentials and DFT's relaxations found. A mean or a change counts from the starting surface. RPBE, rev-vdW-DF2 and HSE06 are single points on the r²SCAN+rVV10 structures and lattice, and of those only rev-vdW-DF2 has dispersion. The cell keeps the untreated lattice, so a modified layer can be strained. Energies have no zero-point, thermal or spin–orbit terms, and none is a barrier. Against measurements, r²SCAN+rVV10 overbound atoms on metals by a mean 12% of their bonds (28% for halogens), where RPBE erred by 5%, and its shifts of levels were off by 38%. Both missed our marks. No binding energy was checked on a semiconductor. A rebuilt layer's shift of levels depends on the structure that its search ended in, which all the methods share. In 76 such layers a second search moved it by a mean 22% (0.24 eV) in r²SCAN+rVV10, and by up to 2 eV, with a change of sign. It moved 78 plain overlayers' shifts by a mean 4%, and seven of those by 0.05 to 0.5 eV."}], "members": [{"member": "1.9 per nm², or 1 for each (1×1) cell of the unreconstructed face", "r²SCAN+rVV10": -0.15, "RPBE": -0.15, "rev-vdW-DF2": -0.19, "HSE06": -0.12}, {"member": "3.7 per nm², or 2 for each (1×1) cell of the unreconstructed face", "r²SCAN+rVV10": -0.23, "RPBE": -0.22, "rev-vdW-DF2": -0.29, "HSE06": -0.17}, {"member": "7.5 per nm², or 4 for each (1×1) cell of the unreconstructed face", "r²SCAN+rVV10": -0.22, "RPBE": -0.25, "rev-vdW-DF2": -0.3, "HSE06": -0.17}, {"member": "11.2 per nm², or 6 for each (1×1) cell of the unreconstructed face", "r²SCAN+rVV10": 0.03, "RPBE": 0.01, "rev-vdW-DF2": -0.06, "HSE06": 0.08}], "agreement": {"margin": 0.03, "all methods": {"on_each_member's_sign": {"agree": 3, "disagree": 1}, "on_each_pair's_order": {"agree": 5, "disagree": 0, "too_close_to_tell": 1}}, "RPBE against r²SCAN+rVV10": {"on_each_member's_sign": {"agree": 3, "disagree": 0, "too_close_to_tell": 1}, "on_each_pair's_order": {"agree": 5, "disagree": 0, "too_close_to_tell": 1}, "mean_difference": -0.01, "mean_absolute_difference_as_percent_of_the_mean_size": 9.5, "mean_absolute_difference_in_changes_between_members_as_percent_of_their_mean_size": 16.5}, "rev-vdW-DF2 against r²SCAN+rVV10": {"on_each_member's_sign": {"agree": 3, "disagree": 0, "too_close_to_tell": 1}, "on_each_pair's_order": {"agree": 5, "disagree": 0, "too_close_to_tell": 1}, "mean_difference": -0.0675, "mean_absolute_difference_as_percent_of_the_mean_size": 42.9, "mean_absolute_difference_in_changes_between_members_as_percent_of_their_mean_size": 20.0}, "HSE06 against r²SCAN+rVV10": {"on_each_member's_sign": {"agree": 3, "disagree": 0, "too_close_to_tell": 1}, "on_each_pair's_order": {"agree": 5, "disagree": 0, "too_close_to_tell": 1}, "mean_difference": 0.0475, "mean_absolute_difference_as_percent_of_the_mean_size": 30.2, "mean_absolute_difference_in_changes_between_members_as_percent_of_their_mean_size": 10.6}}}, {"quantity": "the energy to take off SiI(g), in eV", "methods_and_checks": ["r²SCAN+rVV10. Each value is one local removal from the lowest structure that a search found, with ligands from within 5 Å. What stays behind was only relaxed, so a value is an upper bound, and can jump by several eV between members with the atom that was within reach and how well its hole heals. All the methods share those structures, so their agreement doesn't make such a jump a trend in etching. None has been checked against a measurement. RPBE, rev-vdW-DF2 and HSE06 are single points on the r²SCAN+rVV10 structures and lattice, and of those only rev-vdW-DF2 has dispersion. The cell keeps the untreated lattice, so a modified layer can be strained. Energies have no zero-point, thermal or spin–orbit terms, and none is a barrier."], "members": [{"member": "1.9 per nm², or 1 for each (1×1) cell of the unreconstructed face", "note": "Bonds cut: 3 C–Si and 1 C–I. It had none of its 1 ligand, and took 1 from other atoms.", "r²SCAN+rVV10": 5.57, "RPBE": 3.82, "rev-vdW-DF2": 5.02, "HSE06": 5.14}, {"member": "3.7 per nm², or 2 for each (1×1) cell of the unreconstructed face", "note": "Bonds cut: 1 C–I and 3 C–Si. It had none of its 1 ligand, and took 1 from other atoms.", "r²SCAN+rVV10": 5.62, "RPBE": 3.79, "rev-vdW-DF2": 5.06, "HSE06": 5.16}, {"member": "7.5 per nm², or 4 for each (1×1) cell of the unreconstructed face", "note": "Bonds cut: 3 C–Si and 1 C–I. It had 1 of its 1 ligand already.", "r²SCAN+rVV10": 6.68, "RPBE": 4.92, "rev-vdW-DF2": 6.3, "HSE06": 6.17}], "agreement": {"margin": 0.03, "all methods": {"on_each_member's_sign": {"agree": 3, "disagree": 0}, "on_each_pair's_order": {"agree": 2, "disagree": 0, "too_close_to_tell": 1}}, "RPBE against r²SCAN+rVV10": {"on_each_member's_sign": {"agree": 3, "disagree": 0}, "on_each_pair's_order": {"agree": 2, "disagree": 0, "too_close_to_tell": 1}, "mean_difference": -1.78, "mean_absolute_difference_as_percent_of_the_mean_size": 29.9, "mean_absolute_difference_in_changes_between_members_as_percent_of_their_mean_size": 7.2}, "rev-vdW-DF2 against r²SCAN+rVV10": {"on_each_member's_sign": {"agree": 3, "disagree": 0}, "on_each_pair's_order": {"agree": 3, "disagree": 0}, "mean_difference": -0.497, "mean_absolute_difference_as_percent_of_the_mean_size": 8.3, "mean_absolute_difference_in_changes_between_members_as_percent_of_their_mean_size": 16.2}, "HSE06 against r²SCAN+rVV10": {"on_each_member's_sign": {"agree": 3, "disagree": 0}, "on_each_pair's_order": {"agree": 2, "disagree": 0, "too_close_to_tell": 1}, "mean_difference": -0.467, "mean_absolute_difference_as_percent_of_the_mean_size": 7.8, "mean_absolute_difference_in_changes_between_members_as_percent_of_their_mean_size": 7.2}}}, {"quantity": "the energy to take off SiI₄(g), in eV", "methods_and_checks": ["r²SCAN+rVV10. Each value is one local removal from the lowest structure that a search found, with ligands from within 5 Å. What stays behind was only relaxed, so a value is an upper bound, and can jump by several eV between members with the atom that was within reach and how well its hole heals. All the methods share those structures, so their agreement doesn't make such a jump a trend in etching. None has been checked against a measurement. RPBE, rev-vdW-DF2 and HSE06 are single points on the r²SCAN+rVV10 structures and lattice, and of those only rev-vdW-DF2 has dispersion. The cell keeps the untreated lattice, so a modified layer can be strained. Energies have no zero-point, thermal or spin–orbit terms, and none is a barrier."], "members": [{"member": "7.5 per nm², or 4 for each (1×1) cell of the unreconstructed face", "note": "Bonds cut: 3 C–Si, 3 Si–I and 1 C–I. It had 1 of its 4 ligands, and took 3 from other atoms.", "r²SCAN+rVV10": 3.29, "RPBE": 0.04, "rev-vdW-DF2": 3.03, "HSE06": 2.01}, {"member": "11.2 per nm², or 6 for each (1×1) cell of the unreconstructed face", "note": "Bonds cut: 1 C–Si and 1 Si–I. It had 3 of its 4 ligands, and took 1 from other atoms. With the rest in its lowest known form it would be 0.07 eV in r²SCAN+rVV10.", "r²SCAN+rVV10": 0.68, "RPBE": -2.11, "rev-vdW-DF2": 0.65, "HSE06": -0.75}], "agreement": {"margin": 0.03, "all methods": {"on_each_member's_sign": {"agree": 1, "disagree": 1}, "on_each_pair's_order": {"agree": 1, "disagree": 0}}, "RPBE against r²SCAN+rVV10": {"on_each_member's_sign": {"agree": 1, "disagree": 1}, "on_each_pair's_order": {"agree": 1, "disagree": 0}, "mean_difference": -3.02, "mean_absolute_difference_as_percent_of_the_mean_size": 152.1, "mean_absolute_difference_in_changes_between_members_as_percent_of_their_mean_size": 17.6}, "rev-vdW-DF2 against r²SCAN+rVV10": {"on_each_member's_sign": {"agree": 2, "disagree": 0}, "on_each_pair's_order": {"agree": 1, "disagree": 0}, "mean_difference": -0.145, "mean_absolute_difference_as_percent_of_the_mean_size": 7.3, "mean_absolute_difference_in_changes_between_members_as_percent_of_their_mean_size": 8.8}, "HSE06 against r²SCAN+rVV10": {"on_each_member's_sign": {"agree": 1, "disagree": 1}, "on_each_pair's_order": {"agree": 1, "disagree": 0}, "mean_difference": -1.36, "mean_absolute_difference_as_percent_of_the_mean_size": 68.3, "mean_absolute_difference_in_changes_between_members_as_percent_of_their_mean_size": 5.7}}}, {"quantity": "the energy to take off CI₄(g), in eV", "methods_and_checks": ["r²SCAN+rVV10. Each value is one local removal from the lowest structure that a search found, with ligands from within 5 Å. What stays behind was only relaxed, so a value is an upper bound, and can jump by several eV between members with the atom that was within reach and how well its hole heals. All the methods share those structures, so their agreement doesn't make such a jump a trend in etching. None has been checked against a measurement. RPBE, rev-vdW-DF2 and HSE06 are single points on the r²SCAN+rVV10 structures and lattice, and of those only rev-vdW-DF2 has dispersion. The cell keeps the untreated lattice, so a modified layer can be strained. Energies have no zero-point, thermal or spin–orbit terms, and none is a barrier."], "members": [{"member": "7.5 per nm², or 4 for each (1×1) cell of the unreconstructed face", "note": "Bonds cut: 3 C–Si, 2 C–I and 4 Si–I. It had 1 of its 4 ligands, but by the net change it left 1 of those behind, and took 4 from other atoms.", "r²SCAN+rVV10": 5.52, "RPBE": 2.28, "rev-vdW-DF2": 4.97, "HSE06": 4.24}, {"member": "11.2 per nm², or 6 for each (1×1) cell of the unreconstructed face", "note": "Bonds cut: 2 C–Si, 1 C–C and 5 Si–I. It had none of its 4 ligands, and took 4 from other atoms.", "r²SCAN+rVV10": 4.61, "RPBE": 1.17, "rev-vdW-DF2": 4.02, "HSE06": 3.17}], "agreement": {"margin": 0.03, "all methods": {"on_each_member's_sign": {"agree": 2, "disagree": 0}, "on_each_pair's_order": {"agree": 1, "disagree": 0}}, "RPBE against r²SCAN+rVV10": {"on_each_member's_sign": {"agree": 2, "disagree": 0}, "on_each_pair's_order": {"agree": 1, "disagree": 0}, "mean_difference": -3.34, "mean_absolute_difference_as_percent_of_the_mean_size": 65.9, "mean_absolute_difference_in_changes_between_members_as_percent_of_their_mean_size": 22.0}, "rev-vdW-DF2 against r²SCAN+rVV10": {"on_each_member's_sign": {"agree": 2, "disagree": 0}, "on_each_pair's_order": {"agree": 1, "disagree": 0}, "mean_difference": -0.57, "mean_absolute_difference_as_percent_of_the_mean_size": 11.3, "mean_absolute_difference_in_changes_between_members_as_percent_of_their_mean_size": 4.4}, "HSE06 against r²SCAN+rVV10": {"on_each_member's_sign": {"agree": 2, "disagree": 0}, "on_each_pair's_order": {"agree": 1, "disagree": 0}, "mean_difference": -1.36, "mean_absolute_difference_as_percent_of_the_mean_size": 26.9, "mean_absolute_difference_in_changes_between_members_as_percent_of_their_mean_size": 17.6}}}]}